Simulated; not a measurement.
{"formula": "K4SnSb2F14", "space_group": "P-1", "property": "Mössbauer parameters", "of": {"nucleus": "121Sb"}, "method": {"name": "r²SCAN", "program": "dft", "known_error": "In our tests its isomer shifts missed 16 measured ones by 0.5 mm/s on average, and its quadrupole couplings missed 83 measured ones of various elements, three of them Sb's, by 10% in the median."}, "notes": ["The parameters are for atoms at rest. Velocities are for the γ ray of 37.13 keV. The coupling is eQVzz, for the ground level's tabulated quadrupole moment Q of −543 mb (Stone, IAEA, INDC(NDS)-0833, 2021).", "The isomer shift is against InSb, from the density at the nucleus by a straight line that is fitted to the measured shifts of 16 sites. In our tests that line put InSb itself at +0.47 mm/s, and not at zero. How well it ranks similar crystals hasn't been tested.", "Spin–orbit coupling is left out, which can move the gradients at and beside Sn and Sb. In our tests it moved some heavy elements' by next to nothing, and Bi's in Bi₂Se₃ by over half.", "The remaining notes are on the crystal's structure and ground state.", "The gap of a halide in r²SCAN is typically 25 to 35% too narrow, by our tests."], "structure": {"cell": {"a": 6.728, "b": 7.431, "c": 7.586, "alpha": 92.57, "beta": 91.72, "gamma": 115.79}, "sites": [["K", "2i", 0.1481, 0.2665, 0.5855], ["K", "2i", 0.2844, 0.5519, 0.1434], ["Sn", "1a", 0, 0, 0], ["Sb", "2i", 0.3965, 0.8136, 0.6892], ["F", "2i", 0.061, 0.7697, 0.0546], ["F", "2i", 0.0803, 0.623, 0.6716], ["F", "2i", 0.1481, 0.1381, 0.2293], ["F", "2i", 0.2772, 0.9377, 0.4948], ["F", "2i", 0.2803, 0.1272, 0.8801], ["F", "2i", 0.4027, 0.5719, 0.8134], ["F", "2i", 0.4304, 0.662, 0.484]], "relaxed_in": "r²SCAN", "starting_structure": "a measured one from the Crystallography Open Database"}, "values": {"sites": {"Sb": {"isomer_shift_mm_per_s": -5.67, "quadrupole_coupling_mm_per_s": 14.84, "Vzz_1e21_V_per_m2": -33.8, "asymmetry": 0.34, "Vzz_axis": "at 40° to its shortest bond (to F)"}}}, "ground_state": {"method": "r²SCAN", "program": "dft", "energy_above_hull_meV_per_atom": 0, "magnetic_order": "none"}, "notes_on_the_results": {"notes": ["By Löwdin's projections, Sb's valence shell holds 1.73 s and 1.54 p electrons, of which the p orbital along the axis of Vzz holds 0.69 electrons, and the two across it 0.42 each on average. These counts move charge from anions to cations, so they compare only between sites with like neighbours, and to about 0.03 electron. In our tests such counts followed large changes of a gradient, but not always those of about 10%. In a few test crystals an s electron was worth about −19 mm/s of shift, and a p electron +1."]}, "run_times": {"this_property": ["r²SCAN single point with electric field gradients (21 atoms, 120 k-points): 11 s on 16 vCPUs (AMD EPYC).", "r²SCAN single point (21 atoms, 120 k-points): 17 s on 16 vCPUs (AMD EPYC).", "Together these used 7.5 vCPU-minutes."]}}